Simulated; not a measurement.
{"formula": "Sr3Si2As4", "space_group": "C2/c", "property": "point defect", "of": {"defect": "Ge on As's site", "site": ["As", "8f", 0.2467, 0.1968, 0.2816]}, "method": {"name": "r²SCAN+rVV10 supercell at one k-point, searched from several starting structures in PBEsol, corrected for its size, and set against HSE06's band edges", "program": "VASP 6.6.1, with our DFT code for the band edges and the permittivity, and pydefect 0.10.1 for the correction", "known_error": "Twenty-four acceptors' levels were 0.26 eV from measured ones on average, and mostly too deep, and localised holes were up to 0.8 eV too deep; formation energies were 0.5 eV off for Schottky and Frenkel pairs, nearly all in halides, and a like calculation of neutral oxygen vacancies was 0.8 eV off."}, "notes": ["Only the nearest neighbours are listed, so longer bonds may be left out.", "The remaining notes are on the crystal's structure and ground state.", "The gap in r²SCAN+rVV10 is typically 20 to 30% too narrow, by our tests."], "caution": "Some of these results are doubtful; see the notes after them.", "structure": {"cell": {"a": 9.197, "b": 16.824, "c": 7.373, "beta": 122.49}, "sites": [["Sr", "4e", 0, 0.0582, 0.25], ["Sr", "4e", 0, 0.5655, 0.25], ["Sr", "4e", 0, 0.8136, 0.25], ["Si", "8f", 0.1514, 0.3209, 0.3441], ["As", "8f", 0.245, 0.4334, 0.2523], ["As", "8f", 0.2467, 0.1968, 0.2816]], "relaxed_in": "r²SCAN+rVV10", "starting_structure": "a measured one from the Crystallography Open Database"}, "values": {"host_band_gap_eV": 1.49, "stable_charges": [0, -1], "further_charges_may_be_stable": true, "transition_levels": [{"charges": "0/-1", "above_valence_band_eV": 0.76, "below_conduction_band_eV": 0.74}], "formation_energy_with_fermi_level_at_valence_band_top_eV": {"0": 0.99, "-1": 1.75}, "formation_energy_with_fermi_level_in_mid_gap_eV": 0.99, "growth_for_these_energies": {"favours_the_defect": "most", "chemical_potentials_from_elements_at_0_K_eV": {"Ge": 0.0, "As": -0.74}, "in_equilibrium_with": ["elemental Ge", "elemental Si", "solid Sr₄SiAs₄ from the Materials Project"]}, "unpaired_electrons": {"0": 1, "-1": 0}}, "ground_state": {"method": "r²SCAN+rVV10", "program": "our DFT code", "energy_above_hull_meV_per_atom": 0, "magnetic_order": "none"}, "notes_on_the_results": {"notes": ["Charges from +1 to −1 were calculated, in a supercell of 54 atoms whose images lie 10.5 Å apart. There, at one mean-value k-point, away from Γ, VASP relaxed ten defect structures with PBEsol, and then, with r²SCAN+rVV10, the best at each charge that the defect held. A relaxation stops, often at its first step in the second functional, once it is predicted to gain under 4 meV more in the first or 8 meV in the second, and that gain is counted. One that runs out of steps may have up to 50 meV left. The size correction (after Kumagai and Oba) uses a static permittivity of 13.2 to 15.1 by axis. Of two sites it is on the one that is lowest at a charge of −1, by 0.41 eV in PBEsol. Its other charges were started only there, and on another site its levels may differ.", "Aligned by the mean electrostatic potential, HSE06's valence-band top lies 0.21 eV below r²SCAN+rVV10's, and its conduction-band bottom 0.12 eV above r²SCAN+rVV10's, whose gap is 1.16 eV with the supercell's settings. Unless it is said below, a deep level stays put while those edges move, so its depth changes by that edge's shift.", "At the level (0/−1) the hole is localised on a single Ge (one with 2 Si and 4 Sr neighbours), though it is at the point of spreading. Its energy is taken from the orbital that it empties, in the distorted cell with that orbital filled, since r²SCAN would spread it out, and moves with the valence-band top from r²SCAN to HSE06. In our tests holes that spread this far over their neighbours came out 0.2 to 0.3 eV too deep in a cell of the usual size. It isn't known whether the defect can turn positive, since no starting structure put a second hole into the first one's distortion.", "At a charge of −1, it has 2 Si at 2.41 Å, where As had 2 Si at 2.41 Å. At a charge of 0 the defect has the localised hole. 53% of its orbital is on one Ge. The Ge's 2 bonds to Si, of 2.41 Å, lengthen by 0.03 Å, and its 4 bonds to Sr, of 3.12 to 3.20 Å, lengthen by between 0.05 and 0.15 Å.", "The following capture's numbers are only for information, and aren't settled, since the carrier is loosely trapped, and in GaN such a one's emission came out 0.8 eV too low. At a charge of 0 the defect can capture an electron from the conduction-band bottom, which frees 0.74 eV. The atoms then move, by 2.3 amu^½ Å in mass-weighted distance, and give 0.23 eV to phonons, so the emission peaks at 0.50 eV. Of that relaxation, 0.07 eV is the correction for the cell's size, mostly for the ions' polarisation beyond it. The motion and its forces are only those within the cell. By the forces that set off that motion, the phonons' mean energy is 28 meV, and so the Huang–Rhys factor is 8.3. That makes the band 0.19 eV wide at half its height in the cold, and 0.27 eV at 300 K. The two states' parabolas cross 0.27 eV up, which is the classical barrier to capture without light. Any error in HSE06's gap passes into these energies.", "These numbers aren't settled, and are only for information. With the Fermi level at the valence-band top, the formation energy came out at 1.10 eV at a charge of +1."]}, "run_times": {"this_property": ["Our DFT code, r²SCAN single point (18 atoms, 3×3×3 k-mesh): 10 s on 4 vCPUs (AMD EPYC).", "Our DFT code, r²SCAN single point (18 atoms, 90 k-points): 10 s on 16 vCPUs (AMD EPYC).", "Our DFT code, r²SCAN single point with band energies (18 atoms, 3×3×3 k-mesh, bands at 66 k-points): 15 s on 16 vCPUs (AMD EPYC).", "Our DFT code, r²SCAN single point with band energies, 2 runs (18 atoms): 11 s (3×3×3 k-mesh, bands at 5 k-points) and 20 s (40 k-points, bands at 4 k-points) on 4 vCPUs (AMD EPYC).", "Our DFT code, HSE06 single point with band energies (18 atoms, 36 k-points, bands at 5 k-points): 3.0 min on 32 vCPUs (AMD EPYC).", "Our DFT code, r²SCAN DFPT Γ-point phonons, permittivity and Born charges with their ground state (18 atoms, 48 k-points, further k-points of its own for the field's response): 3.0 min on 16 vCPUs (AMD EPYC).", "pydefect, finite-size charge corrections, 29 runs: 2 to 6 s each on 4 vCPUs, summing to 1.8 min.", "Its runs, timed or not, include those on the perfect crystal, and any on an element, but not those behind its hull of competing phases."]}}